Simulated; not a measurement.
{"material": "amorphous SiO₂/largely crystalline HfO₂ with an oxide layer of 75% Nb and 25% Sr", "family": "dipole layers between amorphous silica and largely crystalline hafnia", "design": {"dopant": "Sr", "codopant": "Nb", "share": 75}, "added_cations_1e14_per_cm2": {"Nb": 5.44, "Sr": 1.81}, "method": "Learned potentials made this structure. NEP89 quenched the two films, and PET-MAD relaxed them, and then, with every mass set to 25 u, melted the middle of the stack at 5000 K, held it at 3200 K for 4.5 ps, cooled it to 1400 K in 9 ps and then to 100 K, and relaxed it. r²SCAN at 500 eV (PAW, Γ point, dipole correction) then relaxed it for up to 12 steps, towards 0.12 eV/Å. Atoms tagged 0 stayed where the potentials put them, and those tagged 2 moved as one body. The undoped stacks' and crystalline oxides' values were calculated beforehand in the DFT code, with the same PAW files. A threshold shift is the vacuum step of a blank, which is the same stack with a layer of HfO₂, less this stack's.", "check_against_measurements": "This method missed its check: for six elements, differences between mean shifts were 0.32 V off, where 0.25 was allowed and predicting no change gives 0.44. That supports a large change's direction, and not its size. The other quantities are unchecked. No measured shift was compared for Nb. Measured with Sr alone, in other stacks: the most negative of five caps of unknown dose (Kirsch et al., Applied Physics Letters, 2008), whose shifts were 0.25 to 0.6 V in size (Sivasubramani et al., VLSI Symposium 2007).", "limits": "There is no silicon channel, gate metal or fixed charge, and the layer was put at the interface by hand. The potentials have no explicit long-range electrostatics. PET-MAD's energies favour large dipoles more than r²SCAN's do, so it probably exaggerates differences between layers. The slab's free faces can set its gap. The melt's height is fixed by an assumed volume for each oxide, which the added thickness mostly repeats.", "note": "This is one small glass. Its step scatters from glass to glass by 0.6 to 1.2 V, depending on the layer, so only the mean of many is a prediction. A state's shares are as the DFT code divides it among the atoms, and another division would give other shares.", "zero_of_the_shifts": "The blank only adds HfO₂ to HfO₂, which should shift nothing, yet its vacuum step lies 0.26 ± 0.05 V from that of the stack with no layer, for an unknown cause. So the zero of these shifts is unsure by about that much, and those from the blank were mostly more negative than the measured ones.", "threshold_shift_of_all_cells_V": {"mean": -0.516, "standard_error": 0.071, "cells": 128, "mean_from_the_stack_with_no_layer": -0.252}, "r2SCAN": {"vacuum_step_hafnia_less_silica_eV": -1.365, "slab_gap_eV": 3.052, "highest_filled_state_shares": {"O": 0.94, "Si": 0.01, "Hf": 0.04, "Nb": 0.01, "Sr": 0.0}, "lowest_empty_state_shares": {"O": 0.31, "Si": 0.0, "Hf": 0.06, "Nb": 0.62, "Sr": 0.0}, "threshold_shift_V": 0.135, "largest_force_left_eV_per_angstrom": 0.111, "dopants": {"Nb": {"effective_coordination_number": 4.85, "oxygen_bond_angstrom": 1.944, "share_of_its_oxygens_on_Si": 0.14, "share_of_its_oxygens_on_Hf": 0.75}, "Sr": {"effective_coordination_number": 5.77, "oxygen_bond_angstrom": 2.562, "share_of_its_oxygens_on_Si": 0.31, "share_of_its_oxygens_on_Hf": 0.54}}, "Si_O_Si_bridges": 45, "oxygens_on_one_Si": 6, "O_O_bonds": 0}, "structure_from_the_learned_potentials": {"cell_angstrom": [10.5, 10.5, 30.0], "elements": "O Si O O Si Si O O O O O Si O Si O Si O O Si O O O O Si Si O Si O Si O Si O O O Si Si O O Si O O O Si O Si O Si Si Si O O O Si Si O O O Si O O O O O O O Si O O O O O O O O O Hf Hf O O O O O O O O Hf O O O O O O O Hf O O O O O O Hf Hf O O O O Hf O Hf Hf O O O Hf Hf O O O O Hf O O O Hf O Hf O O O Hf Hf Hf O Hf O Hf O Hf Hf Hf Hf O O Hf O O Nb O O O Sr O O O O Nb O Sr O Nb Nb Nb O O Nb O O O O", "tags": "1000001100100110001011011011110010101011100100010011000011100010000010102122111222221221122212122111122111111221111212211121222222222211112211111111111111111111111111111", "positions_angstrom": [[8.383, 9.377, 9.832], [5.124, 1.172, 6.429], [5.323, 3.706, 8.767], [8.865, 1.651, 6.132], [7.66, 2.62, 6.651], [10.136, 1.412, 7.102], [7.694, 0.86, 12.42], [3.655, 0.574, 10.582], [8.237, 4.099, 6.398], [4.528, 6.225, 8.773], [2.289, 0.206, 12.817], [8.641, 9.618, 8.259], [7.549, 8.554, 5.407], [3.444, 1.114, 12.104], [3.038, 2.686, 12.152], [0.167, 6.698, 8.793], [8.772, 8.165, 7.557], [3.753, 8.69, 9.234], [2.867, 10.001, 9.628], [9.89, 0.076, 7.98], [9.738, 4.259, 10.395], [5.0, 0.98, 12.729], [0.75, 8.021, 7.997], [10.397, 5.434, 11.343], [1.216, 9.544, 12.119], [2.434, 0.303, 8.293], [7.256, 8.611, 10.741], [1.328, 8.193, 12.886], [2.262, 3.661, 11.1], [3.335, 4.375, 10.163], [5.025, 7.752, 8.817], [9.002, 6.321, 5.588], [6.184, 1.832, 10.493], [10.246, 2.674, 8.13], [9.308, 1.026, 12.099], [6.013, 2.256, 8.964], [10.194, 10.183, 12.163], [3.163, 4.462, 7.37], [10.258, 2.837, 9.787], [1.358, 4.821, 11.802], [6.161, 9.711, 11.241], [3.552, 1.296, 6.049], [1.809, 5.321, 7.067], [9.702, 8.128, 14.731], [9.44, 5.14, 6.617], [1.423, 5.681, 8.62], [2.34, 0.419, 6.683], [9.594, 1.455, 14.928], [8.935, 7.883, 5.948], [7.305, 10.165, 7.534], [1.612, 9.53, 10.524], [3.707, 1.057, 15.583], [4.047, 4.688, 8.762], [1.264, 8.144, 6.448], [5.156, 1.198, 8.067], [0.493, 4.634, 6.347], [6.304, 7.69, 9.819], [6.26, 0.748, 11.673], [9.437, 1.709, 10.63], [9.471, 5.82, 8.094], [0.996, 1.225, 6.277], [10.416, 8.448, 5.544], [9.798, 1.914, 13.374], [2.024, 6.709, 6.201], [6.22, 2.295, 5.939], [6.49, 9.203, 6.486], [7.465, 2.416, 8.255], [5.609, 8.139, 7.342], [10.414, 6.779, 10.385], [2.268, 9.375, 6.16], [1.319, 2.689, 10.208], [5.518, 10.246, 5.751], [4.321, 5.127, 24.543], [5.502, 0.189, 18.745], [6.805, 10.376, 22.775], [8.28, 3.377, 24.162], [4.11, 6.929, 20.341], [5.423, 8.604, 20.927], [6.003, 1.694, 16.881], [1.556, 3.373, 22.776], [4.323, 8.625, 24.54], [6.802, 3.378, 22.78], [9.528, 3.385, 22.575], [4.324, 1.626, 24.54], [8.445, 3.613, 18.43], [5.69, 5.127, 23.07], [4.281, 10.378, 22.583], [2.156, 7.172, 19.839], [5.079, 5.878, 15.87], [1.556, 6.873, 22.779], [1.881, 1.621, 24.59], [9.575, 1.628, 24.528], [0.002, 9.893, 18.753], [0.442, 5.124, 23.062], [0.198, 1.697, 20.953], [7.135, 8.628, 24.591], [1.88, 5.121, 24.592], [4.028, 8.622, 19.068], [10.169, 8.575, 20.964], [8.288, 5.764, 15.143], [1.892, 8.977, 18.779], [0.445, 8.622, 23.059], [4.277, 6.879, 22.584], [5.484, 5.17, 20.945], [8.456, 4.931, 20.674], [5.683, 8.627, 16.867], [4.221, 10.427, 20.405], [8.092, 8.398, 17.328], [6.659, 7.044, 16.148], [0.446, 1.623, 23.058], [7.136, 1.626, 24.59], [8.567, 0.222, 15.176], [7.668, 7.182, 19.838], [9.506, 0.016, 20.387], [6.973, 5.106, 19.357], [1.881, 8.624, 24.59], [5.416, 1.606, 21.022], [6.804, 6.876, 22.78], [1.558, 10.374, 22.773], [4.414, 3.312, 20.434], [3.66, 3.32, 17.092], [2.448, 6.066, 17.257], [9.574, 5.129, 24.536], [7.196, 1.488, 18.689], [9.576, 8.625, 24.531], [8.281, 6.875, 24.163], [4.276, 3.382, 22.585], [9.528, 6.877, 22.574], [7.134, 5.126, 24.593], [3.026, 3.372, 24.169], [8.282, 10.375, 24.16], [5.693, 1.626, 23.068], [9.531, 10.377, 22.574], [3.028, 10.372, 24.166], [0.331, 5.24, 20.904], [4.165, 5.209, 17.429], [0.017, 5.103, 16.938], [1.299, 5.446, 18.862], [3.028, 6.872, 24.169], [5.694, 8.627, 23.068], [6.34, 8.709, 18.79], [5.364, 6.46, 18.718], [5.827, 3.443, 18.987], [9.502, 9.677, 16.837], [2.297, 10.092, 20.323], [9.139, 2.858, 15.662], [9.731, 3.336, 20.345], [3.269, 4.875, 19.56], [0.485, 0.788, 15.53], [8.357, 1.926, 20.329], [6.038, 10.31, 15.019], [1.048, 8.907, 16.697], [3.121, 8.946, 14.977], [10.278, 6.818, 18.884], [3.566, 1.832, 19.334], [4.208, 1.581, 17.417], [0.54, 3.553, 19.07], [1.524, 7.064, 14.936], [2.834, 10.491, 17.582], [2.244, 10.286, 15.716], [8.891, 4.477, 16.621], [8.603, 7.178, 13.695], [7.419, 5.594, 17.441], [8.007, 7.891, 11.959], [9.402, 6.845, 20.502], [6.937, 7.907, 14.373], [9.636, 5.813, 12.713], [8.661, 0.818, 17.667], [7.684, 10.031, 19.704]]}, "structure_after_r2SCAN": {"cell_angstrom": [10.5, 10.5, 30.0], "elements": "O Si O O Si Si O O O O O Si O Si O Si O O Si O O O O Si Si O Si O Si O Si O O O Si Si O O Si O O O Si O Si O Si Si Si O O O Si Si O O O Si O O O O O O O Si O O O O O O O O O Hf Hf O O O O O O O O Hf O O O O O O O Hf O O O O O O Hf Hf O O O O Hf O Hf Hf O O O Hf Hf O O O O Hf O O O Hf O Hf O O O Hf Hf Hf O Hf O Hf O Hf Hf Hf Hf O O Hf O O Nb O O O Sr O O O O Nb O Sr O Nb Nb Nb O O Nb O O O O", "tags": "1000001100100110001011011011110010101011100100010011000011100010000010102122111222221221122212122111122111111221111212211121222222222211112211111111111111111111111111111", "positions_angstrom": [[8.376, 9.412, 9.828], [5.124, 1.172, 6.429], [5.323, 3.706, 8.767], [8.865, 1.651, 6.132], [7.66, 2.62, 6.651], [10.136, 1.412, 7.102], [7.662, 0.894, 12.401], [3.635, 0.58, 10.581], [8.237, 4.099, 6.398], [4.528, 6.225, 8.773], [2.261, 0.225, 12.817], [8.641, 9.618, 8.259], [7.549, 8.554, 5.407], [3.426, 1.131, 12.097], [3.014, 2.697, 12.158], [0.167, 6.698, 8.793], [8.772, 8.165, 7.557], [3.753, 8.69, 9.234], [2.862, 9.999, 9.623], [9.89, 0.076, 7.98], [9.731, 4.286, 10.398], [4.98, 0.99, 12.699], [0.75, 8.021, 7.997], [10.395, 5.462, 11.344], [1.152, 9.602, 12.079], [2.434, 0.303, 8.293], [7.245, 8.632, 10.707], [1.195, 8.25, 12.844], [2.24, 3.665, 11.096], [3.32, 4.351, 10.148], [5.025, 7.752, 8.817], [9.002, 6.321, 5.588], [6.161, 1.853, 10.492], [10.246, 2.674, 8.13], [9.259, 1.118, 12.032], [6.013, 2.256, 8.964], [10.166, 10.296, 12.128], [3.163, 4.462, 7.37], [10.23, 2.862, 9.775], [1.361, 4.849, 11.786], [6.15, 9.723, 11.215], [3.552, 1.296, 6.049], [1.809, 5.321, 7.067], [9.602, 8.192, 14.74], [9.44, 5.14, 6.617], [1.423, 5.681, 8.62], [2.34, 0.419, 6.683], [9.648, 1.684, 14.776], [8.935, 7.883, 5.948], [7.305, 10.165, 7.534], [1.59, 9.555, 10.504], [3.764, 1.142, 15.317], [4.047, 4.688, 8.762], [1.264, 8.144, 6.448], [5.156, 1.198, 8.067], [0.493, 4.634, 6.347], [6.304, 7.693, 9.804], [6.237, 0.755, 11.649], [9.342, 1.736, 10.538], [9.471, 5.82, 8.094], [0.996, 1.225, 6.277], [10.416, 8.448, 5.544], [9.767, 2.118, 13.202], [2.024, 6.709, 6.201], [6.22, 2.295, 5.939], [6.49, 9.203, 6.486], [7.465, 2.416, 8.255], [5.609, 8.139, 7.342], [10.418, 6.798, 10.377], [2.268, 9.375, 6.16], [1.276, 2.683, 10.24], [5.518, 10.246, 5.751], [4.174, 5.456, 24.3], [5.42, 0.473, 18.497], [6.658, 10.705, 22.532], [8.133, 3.706, 23.919], [3.995, 7.249, 20.104], [5.313, 8.914, 20.692], [5.941, 2.009, 16.662], [1.408, 3.702, 22.534], [4.176, 8.954, 24.297], [6.655, 3.706, 22.537], [9.381, 3.714, 22.332], [4.176, 1.955, 24.297], [8.21, 3.834, 18.226], [5.543, 5.456, 22.827], [4.134, 10.707, 22.34], [2.053, 7.469, 19.58], [4.987, 6.013, 15.724], [1.408, 7.202, 22.536], [1.734, 1.95, 24.347], [9.428, 1.957, 24.286], [-0.082, 10.15, 18.521], [0.295, 5.453, 22.819], [0.08, 2.022, 20.707], [6.988, 8.956, 24.348], [1.733, 5.45, 24.349], [3.92, 8.939, 18.85], [10.069, 8.887, 20.73], [8.072, 5.81, 14.921], [1.823, 9.282, 18.532], [0.298, 8.951, 22.816], [4.13, 7.208, 22.341], [5.347, 5.474, 20.715], [8.318, 5.233, 20.444], [5.559, 8.86, 16.666], [4.109, 10.75, 20.157], [7.956, 8.717, 17.148], [6.489, 7.265, 15.983], [0.298, 1.952, 22.816], [6.989, 1.954, 24.347], [8.627, 0.437, 15.008], [7.541, 7.48, 19.642], [9.427, 0.319, 20.144], [6.828, 5.439, 19.133], [1.734, 8.953, 24.347], [5.311, 1.954, 20.762], [6.657, 7.205, 22.537], [1.411, 10.703, 22.531], [4.255, 3.622, 20.185], [3.454, 3.489, 16.73], [2.369, 6.221, 17.065], [9.427, 5.458, 24.293], [7.137, 1.743, 18.427], [9.428, 8.954, 24.288], [8.134, 7.204, 23.92], [4.128, 3.711, 22.342], [9.381, 7.206, 22.332], [6.986, 5.455, 24.35], [2.879, 3.701, 23.926], [8.134, 10.704, 23.917], [5.546, 1.955, 22.825], [9.384, 10.706, 22.332], [2.881, 10.701, 23.923], [0.19, 5.581, 20.667], [4.079, 5.312, 17.27], [-0.139, 5.419, 16.697], [1.165, 5.745, 18.637], [2.88, 7.201, 23.926], [5.546, 8.956, 22.825], [6.26, 9.004, 18.586], [5.236, 6.758, 18.49], [5.507, 3.943, 18.607], [9.464, 9.859, 16.644], [2.195, 10.419, 20.08], [9.18, 3.071, 15.518], [9.545, 3.633, 20.109], [3.077, 5.135, 19.375], [0.55, 1.033, 15.314], [8.227, 2.204, 20.124], [6.144, 10.547, 14.911], [1.007, 9.116, 16.489], [3.092, 8.984, 14.855], [10.156, 7.144, 18.638], [3.479, 2.114, 19.066], [4.12, 1.817, 17.146], [0.326, 3.875, 18.817], [1.459, 7.112, 14.87], [2.753, 10.768, 17.324], [2.26, 10.415, 15.437], [8.773, 4.694, 16.428], [8.557, 7.244, 13.635], [7.437, 5.962, 17.282], [8.019, 7.884, 11.875], [9.297, 7.157, 20.266], [6.902, 8.095, 14.235], [9.658, 5.866, 12.713], [8.6, 1.049, 17.466], [7.6, 10.322, 19.497]]}, "run_times": ["melt and quench of 2 cells with the learned potential PET-MAD, 64 runs (169 atoms): 2,205 to 4,944 s each on 4 vCPUs (AMD EPYC, Intel Xeon).", "r²SCAN relaxation, 128 runs (169 atoms): 111 to 1,099 s each on 16 vCPUs (AMD EPYC, Intel Xeon).", "HSE06 single point, 4 runs (169 atoms): 455 to 618 s each on 16 vCPUs (AMD EPYC)."]}